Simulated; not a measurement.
{"formula": "Mg8Pt2Ge", "space_group": "Immm", "property": "orbital make-up of the electronic states", "method": {"name": "r²SCAN, with Löwdin's projections of the states", "program": "our DFT code", "known_error": "In our tests on 61 crystals, our DFT code and VASP agreed within 0.05 eV on a centre and 1 point on a share nine times in ten, but another choice of orbitals often changes a share by 10 to 60% of itself, and typically moves a centre by 0.1 eV, or by 0.3 for an early metal's d and 0.7 for a metal's p."}, "notes": ["Our DFT code projects the states on free atoms' orbitals, made orthogonal by Löwdin's method, and our own script averages over energy, so counts and shares are approximate.", "A shell's centre is the mean energy of the middle 80% of its filled states, over all its element's atoms, and its marks are the means around their 10% and 90% points. Its count includes its share of the bonds, so a formally empty shell has one too.", "Energies are from the Fermi level, and states are counted down to −12 eV, or −17 for Ge 4s and Ge 4p. A shell may have gaps between its marks, so its centre is a mean and needn't be a level. Weight in a distant band can pull a mark far out, and the centre too.", "Densities of states are of both spins, and are converged to about 5%, except beside narrow peaks and in dips. Those at the Fermi level are averaged over about 0.1 eV, so beside a steep edge they take in its tail.", "These states are calculated without spin–orbit coupling, which would split Pt 5d."], "caution": "Some of these results are doubtful; see the notes after them.", "values": {"filled_shells": {"Pt 5d": {"electrons_per_atom": 9.5, "centre_eV": -3.43, "lower_mark_eV": -4.2, "upper_mark_eV": -2.5}, "Ge 4s": {"electrons_per_atom": 1.8, "centre_eV": -8.59, "lower_mark_eV": -9.7, "upper_mark_eV": -3.6}, "Ge 4p": {"electrons_per_atom": 4.4, "centre_eV": -2.84, "lower_mark_eV": -5.1, "upper_mark_eV": -1.0}}, "states_at_the_fermi_level_per_eV_per_atom": 0.35, "mean_states_per_eV_per_atom_in_ranges_from_the_fermi_level": {"−1.5 to 0 eV": 0.31, "−0.3 to 0 eV": 0.34, "0 to 0.3 eV": 0.32, "0 to 1.5 eV": 0.26}, "shares_at_the_fermi_level_percent": {"Ge 4p": 12, "Pt 5d": 7, "Ge 4s": 1, "the rest": 80}, "states_at_the_fermi_level_per_eV_per_atom_of_its_element": {"Pt 5d": 0.14, "Ge 4s": 0.047, "Ge 4p": 0.47}}, "structure": {"cell": {"a": 4.487, "b": 6.63, "c": 13.753}, "sites": [["Mg", "4g", 0, 0.2904, 0], ["Mg", "4i", 0, 0, 0.1704], ["Mg", "8l", 0, 0.2277, 0.3425], ["Pt", "4j", 0.5, 0, 0.3209], ["Ge", "2b", 0, 0.5, 0.5]], "relaxed_in": "r²SCAN", "starting_structure": "a calculated one from the Alexandria database"}, "ground_state": {"method": "r²SCAN", "program": "our DFT code", "energy_above_hull_meV_per_atom": 67, "magnetic_order": "none"}, "notes_on_the_results": {"notes": ["Within 1.5 eV of the Fermi level the density of states, per eV and atom and averaged over about 0.1 eV, is highest (0.36) at −0.05 eV. Within 1.5 eV of the Fermi level it is lowest (0.19) at the upper end of that range.", "The rest of the states lies in shells that aren't named, such as most elements' outer s, or in no orbital, as between the atoms. At the Fermi level it is so large that the named shells are a poor description. Most metals' empty p shells aren't projected on, so their neighbours' counts and shares take in part of that weight.", "The remaining notes are on the crystal's structure and ground state.", "Another structure of this formula, one from Alexandria in space group C2/m, lies 13 meV per atom below the crystal."]}, "run_times": {"this_property": ["Our DFT code, r²SCAN single point with density of states (11 atoms, 8×8×8 k-mesh, 16×16×16 k-mesh for the density of states): 38 s on 16 vCPUs (AMD EPYC)."]}}